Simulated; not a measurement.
{"formula": "Y4SnPS2", "space_group": "P2/m", "property": "relaxed structure and formation energy", "method": {"name": "r²SCAN", "program": "dft", "known_error": "On compounds other than oxides and halides in our tests, it missed measured formation enthalpies by 0.06 eV per atom and volumes by 1.6% on average. Its competing phases and elements may have used any of our builds. Put on one zero, their energies agreed within 0.13 meV per atom in nine of ten, but about one magnetic run in fifty ended in another state."}, "notes": ["A learned potential took the relaxation's first steps, and DFT finished it. No distortion of lower symmetry was looked for, except any that an order of spins or orbitals brings, so the crystal may be unstable against one.", "The values with spin–orbit coupling rest on a further run, with no atom moved. All the others leave it out.", "The hull is built from a list of measured and predicted phases of these elements, in the same method. Most of those were relaxed by a learned potential and then loosely by DFT, which in a few left the potential's cell as it was.", "In our tests the cohesive energies of 22 transition metals missed by 0.4 eV per atom on average, and a compound carries its elements' errors in proportion.", "The states at the Fermi level are averaged over about 0.1 eV.", "A label such as Y1 counts that element's sites, in the structure's order.", "Our list of phases has no other structure of this formula, so none was compared."], "values": {"formation_energy_eV_per_atom": -1.79, "energy_above_hull_meV_per_atom": 76, "cohesive_energy_eV_per_atom": 5.42, "band_gap_eV": 0.0, "states_at_fermi_level_per_eV_per_atom": 0.29, "unenhanced_sommerfeld_coefficient_mJ_per_K2_per_mol_of_atoms": 0.68, "density_g_per_cm3": 4.93, "volume_Å3_per_atom": 23.96, "magnetic_order": "none", "formation_energy_with_spin_orbit_eV_per_atom": -1.792, "band_gap_with_spin_orbit_eV": 0.0, "states_at_fermi_level_with_spin_orbit_per_eV_per_atom": 0.29, "dimensions_of_bonding": 3, "is_polar": false, "nearest_neighbours_Å": {"Y–S": 2.82, "Y–P": 2.84, "Y–Sn": 2.94}, "neighbours": {"Y1": "3 S (1 at 2.84 and 2 at 2.92 Å), 2 P at 2.84 Å and 1 Sn at 2.94 Å", "Y2": "3 S (2 at 2.82 and 1 at 2.93 Å), 1 P at 2.85 Å and 2 Sn at 2.94 Å [YS₃P, with angles of 91, 92 and 177°]", "Sn": "6 Y at 2.94 Å [octahedron]", "P": "6 Y (4 at 2.84 and 2 at 2.85 Å)", "S1": "6 Y (4 at 2.92 and 2 at 2.93 Å)", "S2": "6 Y (4 at 2.82 and 2 at 2.84 Å)"}, "shortest_distances_of_other_pairs_Å": {"Y–Y": 3.91}, "lowest_mixture_of_other_formulas": [{"formula": "Y2PS", "space_group": "R-3m", "share_of_atoms": 0.409, "formation_energy_eV_per_atom": -2.142, "structure_is_from": "the Materials Project"}, {"formula": "Y5Sn3S", "space_group": "P6_3/mcm", "share_of_atoms": 0.307, "formation_energy_eV_per_atom": -1.273, "structure_is_by_analogy": true}, {"formula": "Y5PS5", "space_group": "C2/m", "share_of_atoms": 0.25, "formation_energy_eV_per_atom": -2.311, "structure_is_from": "Alexandria"}, {"formula": "YSn2", "space_group": "Cmcm", "share_of_atoms": 0.034, "formation_energy_eV_per_atom": -0.639, "structure_is_from": "the Materials Project"}], "energy_above_that_mixture_meV_per_atom": 76}, "structure": {"cell": {"a": 7.041, "b": 4.072, "c": 7.097, "beta": 109.6}, "sites": [["Y", "2m", 0.2477, 0, 0.7396], ["Y", "2n", 0.2572, 0.5, 0.2634], ["Sn", "1a", 0, 0, 0], ["P", "1f", 0, 0.5, 0.5], ["S", "1e", 0.5, 0.5, 0], ["S", "1g", 0.5, 0, 0.5]], "relaxed_in": "r²SCAN", "before_relaxation": {"source": "a calculated one from the Alexandria database", "space_group": "P2/m", "cell": {"a": 7.058, "b": 4.046, "c": 7.119, "beta": 109.39}, "sites": [["Y", "2m", 0.2486, 0, 0.7387], ["Y", "2n", 0.2601, 0.5, 0.2667], ["Sn", "1a", 0, 0, 0], ["P", "1f", 0, 0.5, 0.5], ["S", "1e", 0.5, 0.5, 0], ["S", "1g", 0.5, 0, 0.5]]}}, "notes_on_the_results": {"notes": ["Through its 2 P and 3 S, Y1 shares edges with 8 Y, and corners with 9 Y (Y–P/S–Y 92 to 180°). Through its 1 P and 3 S, Y2 shares edges with 5 Y, and corners with 10 Y (Y–S/P–Y 92 to 180°). That count leaves out Sn.", "The formation energy is relative to hcp Y (ferromagnetic in r²SCAN, unlike the real metal; the moments lower that metal by about 40 meV per Y atom), grey Sn, black P (measured enthalpies usually start from red P or else from white P, which lies higher) and orthorhombic S₈.", "No lower state came from starting with parallel spins."]}, "run_times": {"relaxation_and_ground_state": ["The learned potential PET-MAD, first guess at the structure, which DFT may not use (8 atoms): 15 s on 4 vCPUs (Intel Xeon).", "r²SCAN single point, 4 runs (8 atoms): from 11 s (168 k-points, light settings) to 19 s (168 k-points, spin-polarised, light settings) on 4 vCPUs (AMD EPYC), summing to 62 s.", "r²SCAN single point (8 atoms, 432 k-points): 8 s on 16 vCPUs (AMD EPYC).", "r²SCAN relaxation (8 atoms, 224 k-points, 6 steps): 11 s on 16 vCPUs (AMD EPYC).", "r²SCAN single point with band energies (8 atoms, 240 k-points, bands at 298 k-points): 13 s on 16 vCPUs (AMD EPYC).", "r²SCAN single point with density of states (8 atoms, 96 k-points, 768-point k-mesh for the density of states): 8 s on 16 vCPUs (AMD EPYC).", "r²SCAN+SOC single point with density of states (8 atoms, 96 k-points, 768-point k-mesh for the density of states): 23 s on 16 vCPUs (AMD EPYC).", "Together these used 22 vCPU-minutes."]}}